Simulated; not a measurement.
{"formula": "Tl3ScSb2Se6", "space_group": "C2/m", "property": "effective masses", "method": {"name": "r²SCAN+rVV10 without spin–orbit coupling or phonons, as the bare bands' conductivity masses, averaged over each edge's carriers at 300 K", "program": "The DFT code and BoltzTraP2 26.3.1", "known_error": "Without spin–orbit coupling, masses in compounds of Tl, Pb, Bi, Po or At can be far off, and in our tests on two lead chalcogenides were about four times the measured ones or more."}, "notes": ["A carrier's mass is the harmonic mean over directions.", "The distance to the next band is the least at one k-point, among the states within 0.1 eV of the edge.", "Spin–orbit coupling on its heavy atoms can change the masses markedly.", "Coordinates of k are in the reciprocal axes of the conventional cell.", "The remaining notes are on the crystal's structure and ground state.", "Without spin–orbit coupling, a narrow gap in r²SCAN+rVV10 of a compound of Sb, Te, Hg or Tl can be too wide as well as too narrow.", "With spin–orbit coupling a gap in r²SCAN+rVV10 is usually too narrow, so it needn't be nearer the real one than the gap without."], "values": {"electron_mass_mₑ": 0.27, "electron_masses_by_direction_mₑ": {"at 14° from c": 0.21, "at 14° from the normal to the bc plane": 0.3, "along b": 0.32}, "electron_density_of_states_mass_mₑ": 0.58, "effective_density_of_conduction_states_at_300_K_per_cm3": 1.1e+19, "conduction_bottom_at": "zone-boundary point k = (0, 1, 0)", "distance_to_the_next_conduction_band_eV": 0.7, "hole_mass_mₑ": 0.75, "hole_masses_by_direction_mₑ": {"at 6° from c": 0.5, "at 6° from the normal to the bc plane": 0.97, "along b": 1.0}, "hole_density_of_states_mass_mₑ": 0.89, "effective_density_of_valence_states_at_300_K_per_cm3": 2.1e+19, "valence_top_at": "zone-boundary point k = (0, 0, 0.5)", "distance_to_the_next_valence_band_eV": 0.42}, "structure": {"cell": {"a": 7.092, "b": 12.274, "c": 7.919, "beta": 107.35}, "sites": [["Tl", "2a", 0, 0, 0], ["Tl", "4g", 0, 0.3309, 0], ["Sc", "2d", 0, 0.5, 0.5], ["Sb", "4h", 0, 0.1665, 0.5], ["Se", "4i", 0.2491, 0, 0.7058], ["Se", "8j", 0.2277, 0.3401, 0.7041]], "relaxed_in": "r²SCAN+rVV10", "starting_structure": "a calculated one from the Alexandria database"}, "ground_state": {"method": "r²SCAN+rVV10", "program": "dft", "energy_above_hull_meV_per_atom": 1, "magnetic_order": "none"}, "run_times": {"this_property": ["r²SCAN+rVV10 single point with band energies, 6 runs (12 atoms, 84 k-points): from 10 s (bands at 55 k-points) to 32 s (bands at 320 k-points) on 16 vCPUs (AMD EPYC), summing to 2.2 min.", "BoltzTraP2, band interpolation and Boltzmann transport (12 atoms, 3 bands, 697 irreducible k-points): 24 s on 4 vCPUs (Intel Xeon).", "Together these used 36 vCPU-minutes."]}}